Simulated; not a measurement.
{"formula": "Cs2Ce2S5", "space_group": "Cmce", "property": "relaxed structure and formation energy", "method": {"name": "r²SCAN+rVV10", "program": "dft", "known_error": "On compounds with a large volume per atom in our tests, it missed measured formation enthalpies by 0.06 eV per atom and volumes by 1.7% on average. Its competing phases and elements may have used any of our builds. Put on one zero, their energies agreed within 0.13 meV per atom in nine of ten, but about one magnetic run in fifty ended in another state."}, "notes": ["A learned potential took the relaxation's first steps, and DFT finished it. No distortion of lower symmetry was looked for, except any that an order of spins or orbitals brings, so the crystal may be unstable against one.", "The hull is built from a list of measured and predicted phases of these elements, in the same method. Most of those were relaxed by a learned potential and then loosely by DFT, which in a few left the potential's cell as it was.", "A label such as S1 counts that element's sites, in the structure's order.", "The formation energy is relative to bcc Cs, fcc Ce and orthorhombic S₈.", "Our list of phases has no other structure of this formula, so none was compared.", "r²SCAN leaves the 4f electron of trivalent Ce at the Fermi level, which can make an insulator a metal. A partly filled 4f shell has several states in r²SCAN, and a calculation can end in one that is up to 0.1 eV per atom above the lowest."], "caution": "Some of these results are doubtful; see the notes after them.", "values": {"formation_energy_eV_per_atom": -1.902, "energy_above_hull_meV_per_atom": 24, "cohesive_energy_eV_per_atom": 4.75, "band_gap_eV": 0.71, "gap_is_direct": true, "least_direct_gap_eV": 0.71, "density_g_per_cm3": 4.68, "volume_Å3_per_atom": 27.84, "magnetic_order": "none", "dimensions_of_bonding": 3, "is_polar": false, "nearest_neighbours_Å": {"Ce–S": 2.7, "Cs–S": 3.46}, "neighbours": {"Cs": "7 S (4 at 3.46, 1 at 3.48 and 2 at 3.52 Å)", "Ce": "8 S (2 at 2.70, 2 at 2.89 and 4 at 2.95 Å) and 1 Ce at 3.64 Å", "S1": "4 Ce at 2.89 Å and 2 Cs at 3.48 Å", "S2": "3 Ce (1 at 2.70 and 2 at 2.95 Å) and 3 Cs (2 at 3.46 and 1 at 3.52 Å)"}, "lowest_mixture_of_other_formulas": [{"formula": "CsCeS2", "space_group": "P6_3/mmc", "share_of_atoms": 0.635, "formation_energy_eV_per_atom": -2.132, "structure_is_by_analogy": true}, {"formula": "CsCe2S6", "space_group": "Amm2", "share_of_atoms": 0.286, "formation_energy_eV_per_atom": -1.72, "structure_is_by_analogy": true}, {"formula": "Cs2S3", "space_group": "Cmc2_1", "share_of_atoms": 0.079, "formation_energy_eV_per_atom": -1.021, "structure_is_from": "the Materials Project"}], "energy_above_that_mixture_meV_per_atom": 24}, "structure": {"cell": {"a": 16.695, "b": 7.744, "c": 7.751}, "sites": [["Cs", "8d", 0.2087, 0, 0], ["Ce", "8f", 0, 0.1659, 0.3341], ["S", "4a", 0, 0, 0], ["S", "16g", 0.1028, 0.1436, 0.6435]], "relaxed_in": "r²SCAN+rVV10", "before_relaxation": {"source": "a calculated one from the Alexandria database", "space_group": "Cmce", "cell": {"a": 16.944, "b": 7.805, "c": 7.811}, "sites": [["Cs", "8d", 0.206, 0, 0], ["Ce", "8f", 0, 0.1667, 0.3333], ["S", "4a", 0, 0, 0], ["S", "16g", 0.1013, 0.1424, 0.6423]]}}, "notes_on_the_results": {"notes": ["Through its 8 S, Ce shares faces with 5 Ce, and corners with 2 Ce. That count leaves out Cs.", "The relaxed crystal is itself among the listed phases, one from Alexandria.", "No moments survive from a start with parallel spins.", "The band gap is direct, at Γ. The conduction bands are as low at the zone-boundary point k = (1, 0, 0), to within 0.01 eV. Here k is in the reciprocal axes of the conventional cell.", "At its size, the gap in r²SCAN+rVV10 is typically 20 to 40% too narrow, by our tests, and can be under half the real one.", "Its Ce comes out tetravalent, with no moment, which is doubtful in a compound without N, O, F or Cl: in our tests Ce was trivalent in all 30 such compounds that had a gap and a measured structure, though most of their formulas ask for that. So the real crystal, if it exists, may have moments on Ce, and then a narrower gap or none, whatever the method's usual error."]}, "run_times": {"relaxation_and_ground_state": ["The learned potential PET-MAD, first guess at the structure, which DFT may not use (18 atoms): 12 s on 4 vCPUs (Intel Xeon).", "r²SCAN+rVV10 single point (18 atoms, 3×3×3 k-mesh, spin-polarised): 65 s on 4 vCPUs (Intel Xeon).", "r²SCAN+rVV10 single point, 2 runs (18 atoms): 10 s (90 k-points) and 34 s (192 k-points) on 16 vCPUs (Intel Xeon).", "r²SCAN+rVV10 relaxation (18 atoms, 36 k-points, 5 steps): 27 s on 16 vCPUs (Intel Xeon).", "r²SCAN+rVV10 single point with band energies, 2 runs (18 atoms, 48 k-points): 14 s (bands at 77 k-points) and 16 s (bands at 8 k-points) on 16 vCPUs.", "Together these used 32 vCPU-minutes."]}}